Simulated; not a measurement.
{"step": "RuF2* → RuF* + F*", "face": "RuAl(110)", "about": "Part of a network of reactions for the thermal atomic layer deposition of RuAl on itself. The slab was cut from the crystal at rev-vdW-DF2's lattice (a = 2.993 Å), and is 6.3 Å thick, with its lowest 50% of atoms held and Al and Ru outermost. In rev-vdW-DF2 its surface energy is 42% above that of the lowest face that was tried, (100), at chemical potentials midway between those of the film's equilibria with its two neighbouring solids. In rev-vdW-DF2's tests of this slab with Cl, CO and an adatom, a finer k-mesh than the energies' moved an energy of adsorption by up to 0.007 eV (0.4%), a wider cell (where the site was the same) by 0.01 eV (0.6%), and more held layers by 0.05 eV (2.7%), where the percentages are of those energies' mean size. The clean slab has no moment in rev-vdW-DF2, but r²SCAN+rVV10 has a magnetic state that is 1 meV an atom lower, which isn't used.", "method": "Plane-wave PAW DFT in our DFT code. rev-vdW-DF2 made the structures and vibrations, from starts that learned potentials proposed, and r²SCAN+rVV10, optB88-vdW and RPBE are single points on those structures. optB88-vdW is close kin to rev-vdW-DF2, so their agreement shows little, and RPBE has no dispersion, so it binds large fragments too weakly. A star marks what is adsorbed. Each fragment is alone in its cell on a clean face, where a film that grows is crowded and rough. Energies are electronic, with no zero-point energy unless they say so. The slab is Al32Ru32, with its lowest 32 atoms held, in a cell of 1.01 nm² by 22.5 Å, with a dipole correction. Its k-mesh is 2×2 shifted for structures and 3×3 for energies, which are extrapolated from a Gaussian smearing of 0.2 eV. Each energy had a search for lower electronic states. rev-vdW-DF2's also tested for a magnet, and the other methods have spin only where it found one. Wavenumbers are with the slab held still, so by the reduced mass the stretch of a bond to one of its atoms is too low, by up to about half where that atom is much the lighter. Reactants and products are each at their lowest found, and apart, from runs that aren't among those timed here. Atoms count as bonded within 1.22 times the sum of their covalent radii plus 0.1 Å, and hollows of different stacking aren't told apart.", "search": "The learned potential PET-MAD began 18 scans and 40 guesses with the bonds half made, and refined the lowest, which it also tried at 24 other places. Another learned potential climbed from 32 copies of the lowest tops. DFT tried 1 of the lowest paths, and a lower one may exist. Moves between sites and conformers are taken to be faster than the step. One calculator jumped between all these structures, which is the likely cause of any warning on its trajectory's energy.", "known_errors": ["Against 15 barriers of small molecules on Ru, Rh, Ir and NiAl, derived from measurements (three are those of functionals that match molecular beams, one of them RPBE), the mean absolute error was 0.41 eV (46% of the mean size) in rev-vdW-DF2, 0.50 (55%) in r²SCAN+rVV10, 0.35 (39%) in optB88-vdW and 0.16 (18%) in RPBE. On average rev-vdW-DF2 put the 7 from the gas 0.56 eV (77%) too low, the 5 splittings on the surface 0.29 eV (31%) too low and the 3 recombinations 0.28 eV (22%) too high. In rev-vdW-DF2, 29 differences between them of over 0.2 eV (0.87 on average) were 58% off, and 86% had the right sign. So rev-vdW-DF2 missed our pass mark (0.2 eV and 25%, with differences under 50% off and 85% right in sign). RPBE met it. Trends between faces are barely tested. No measured case had a halogen, a precursor or a large ligand, or was on Mo or a silicide.", "In all 26 whole reactions that were checked against tabulated enthalpies (of metal halides, carbonyls and RuO₄), all four methods put the way from the gaseous precursor to the film too far uphill, by a mean 1.6 to 1.9 eV a molecule (47% to 57% of the mean size). Their spread doesn't show this error, and how it's shared among the steps is unknown.", "A random 162 steps were searched again on PET-MAD alone, about three times as hard and from another seed. In rev-vdW-DF2 its top was over 0.1 eV lower (about 14% of a typical barrier) in 24, and that much higher in 11. Only 10 of the lower ones were converged saddles that lead to the products, and those were at most 0.5 eV lower.", "As a test of the program alone, VASP made r²SCAN+rVV10 single points on the same structures for 1099 steps of smaller fragments without spin. Its barriers differed from our DFT code's by a mean 0.004 eV (0.6% of their mean size), and by at most 0.03."], "outcome": "The top is a saddle that was converged on DFT's forces, with a negative curvature along its mode. DFT relaxations from its two sides gave the structures before and after it. Those could stop at 0.05 eV/Å, so either may be a shelf and no true minimum.", "top_above_the_reactants_eV": {"rev-vdW-DF2": 0.64, "r²SCAN+rVV10": 0.67, "optB88-vdW": 0.62, "RPBE": 0.59, "range": "0.08 eV, 13% of their mean size (0.05 eV without RPBE)"}, "reaction_energy_eV": {"rev-vdW-DF2": -0.14, "r²SCAN+rVV10": -0.02, "optB88-vdW": -0.09, "RPBE": -0.23, "range": "0.21 eV, 175% of their mean size (0.12 eV without RPBE)", "signs": "too near zero to tell"}, "rates": {"about": "By transition-state theory, at kT/h over the highest in free energy of the top and the two sides, with no tunnelling, diffusion or count of equivalent paths. Where two fragments meet, a constant is per site, and is to be multiplied by both coverages. The adsorbate's atoms vibrate harmonically on a rigid slab, with imaginary modes and those under 50 cm⁻¹ raised to that, which understates the entropy of what is loosely bound.", "°C": [200, 300, 400], "forward": {"rev-vdW-DF2_zero_point_change_to_the_top_eV": -0.04, "rev-vdW-DF2_prefactor_over_the_top_at_300_°C_per_s": "2.9e+13", "log10_rate_constant_per_s": {"rev-vdW-DF2": [7.0, 8.2, 9.0], "r²SCAN+rVV10": [6.7, 7.9, 8.8], "optB88-vdW": [7.1, 8.3, 9.1], "RPBE": [7.6, 8.6, 9.4], "range": [0.9, 0.7, 0.6], "range_without_RPBE": [0.4, 0.4, 0.3]}}, "backward": {"rev-vdW-DF2_zero_point_change_to_the_top_eV": -0.01, "rev-vdW-DF2_prefactor_over_the_top_at_300_°C_per_s": "1.8e+12", "log10_rate_constant_per_s": {"rev-vdW-DF2": [4.0, 5.5, 6.5], "r²SCAN+rVV10": [5.1, 6.3, 7.2], "optB88-vdW": [4.7, 6.0, 6.9], "RPBE": [3.6, 5.1, 6.2], "range": [1.5, 1.2, 1.0], "range_without_RPBE": [1.1, 0.8, 0.7]}}}, "in_rev-vdW-DF2": {"apart": {"RuF2*": "Ru to 2 Al and 2 Ru; F to 1 Al (×2)", "RuF*": "Ru to 2 Al and 2 Ru", "F*": "F to 2 Al"}, "along_the_path": {"before": {"eV_against_the_top_on_the_structures_mesh": -0.62, "parting_Ru1–F2_Å": 2.04, "bonded": "Ru to 2 Al and 2 Ru; F to 1 Al (×2)"}, "top": {"eV_against_the_top_on_the_structures_mesh": 0.0, "parting_Ru1–F2_Å": 2.77, "bonded": "Ru to 2 Al and 2 Ru; F to 1 Al (×2)"}, "after": {"eV_against_the_top_on_the_structures_mesh": -0.23, "parting_Ru1–F2_Å": 3.48, "bonded": "Ru to 2 Al and 2 Ru; F to 1 Al (×2)"}}, "at_the_top": {"bonds_to_the_slab_Å": {"Ru1–Ru(s)": [2.35, 2.35], "Ru1–Al(s)": [2.52, 2.87], "F2–Al(s)": [1.75], "F3–Al(s)": [1.94]}, "own_bonds_Å": {"Ru1–F3": 2.04}, "bader_charge_e": -1.56, "bader_charges_e": {"Ru1": 0.06, "F2": -0.86, "F3": -0.76}, "work_function_eV": {"clean": 4.91, "with_it": 5.06}, "d_band_centre_of_the_bonded_atoms_when_clean_eV": -0.83, "largest_move_of_a_slab_atom_Å": 0.35, "wavenumbers_cm-1": "182i 54 91 100 142 178 202 414 476", "structure_Å": "Ru1 0.00 0.00 1.67; F2 -2.26 1.60 1.85; F3 1.61 -1.14 2.19; Al(s) 1.70 -1.20 0.25; Al(s) -1.98 1.40 0.13; Ru(s) 0.69 1.43 -0.06; Ru(s) -1.12 -1.13 -0.06"}}, "run_times": ["a search for a fragment's poses with the learned potential PET-MAD (67 atoms): 322 s on 16 vCPUs (Intel Xeon).", "a search for a step's saddles with the learned potential PET-MAD (67 atoms): 267 s on 16 vCPUs (Intel Xeon).", "rev-vdW-DF2 search for a saddle and its ends in our DFT code, with the learned potential PET-MAD choosing the steps, 2 runs (67 atoms): 518 to 845 s each on 16 vCPUs (AMD EPYC, Intel Xeon).", "rev-vdW-DF2 relaxation of a slab in our DFT code (64 atoms): 22 s on 16 vCPUs (AMD EPYC).", "rev-vdW-DF2 single point on a slab in our DFT code, with a search for lower electronic states, 3 runs (64 to 67 atoms): 40 to 566 s each on 16 vCPUs (AMD EPYC, Intel Xeon).", "r²SCAN+rVV10 single point on a slab in our DFT code, with a search for lower electronic states, 2 runs (64 to 67 atoms): 60 to 275 s each on 16 vCPUs (AMD EPYC, Intel Xeon).", "optB88-vdW single point on a slab in our DFT code, with a search for lower electronic states, 2 runs (64 to 67 atoms): 40 to 61 s each on 16 vCPUs (AMD EPYC, Intel Xeon).", "RPBE single point on a slab in our DFT code, with a search for lower electronic states, 2 runs (64 to 67 atoms): 22 to 32 s each on 16 vCPUs (Intel Xeon).", "searches for saddles and their ends with a learned potential, and not DFT (67 atoms): 17 s on one shared H100.", "rev-vdW-DF2 force constants of an adsorbate by finite differences in our DFT code (67 atoms): 217 s on 16 vCPUs (AMD EPYC)."]}